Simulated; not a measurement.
{"formula": "Tl2CaTa2O7", "space_group": "C2/m", "property": "electric field gradients and quadrupole couplings", "method": {"name": "r²SCAN+rVV10", "program": "dft", "known_error": "In our tests on 74 crystals, 83 quadrupole couplings of various elements lay typically 10% from the measured ones, and within 25% four times in five, though small ones can be far off."}, "notes": ["The gradients are for atoms at rest. Vzz is the tensor's principal value of largest size. A coupling is the size of eQVzz/h, for the isotope's tabulated quadrupole moment Q (Stone, IAEA, INDC(NDS)-0833, 2021). A site's number counts its element's sites in the structure's order.", "Spin–orbit coupling is left out, which can move the gradients at and beside Tl and Ta. In our tests it moved some heavy elements' by next to nothing, and Bi's in Bi₂Se₃ by over half.", "We haven't compared a gradient at Tl with measurement, so the known error doesn't cover it.", "The remaining notes are on the crystal's structure and ground state.", "The gap in r²SCAN+rVV10 is typically 20 to 30% too narrow, by our tests."], "caution": "Some of these results are doubtful; see the notes after them.", "values": {"sites": {"Tl": {"Vzz_1e21_V_per_m2": 10.3, "asymmetry": 0.96}, "Ca": {"Vzz_1e21_V_per_m2": 0.24, "asymmetry": 0.12, "isotope": "43Ca", "quadrupole_coupling_size_MHz": 0.238, "highest_NQR_line_MHz": 0.051}, "Ta": {"Vzz_1e21_V_per_m2": -18.8, "asymmetry": 0.0, "isotope": "181Ta", "quadrupole_coupling_size_MHz": 1440, "highest_NQR_line_MHz": 309}, "O1": {"Vzz_1e21_V_per_m2": 1.29, "asymmetry": 0.11, "Vzz_axis": "along c (towards a neighbouring Ta)", "isotope": "17O", "quadrupole_coupling_size_MHz": 0.796, "highest_NQR_line_MHz": 0.238}, "O2": {"Vzz_1e21_V_per_m2": -3.43, "asymmetry": 0.06, "Vzz_axis": "towards a neighbouring Ta", "isotope": "17O", "quadrupole_coupling_size_MHz": 2.12, "highest_NQR_line_MHz": 0.636}, "O3": {"Vzz_1e21_V_per_m2": -2.11, "asymmetry": 0.69, "Vzz_axis": "at 82° to its shortest bond (to Ta)", "isotope": "17O", "quadrupole_coupling_size_MHz": 1.31, "highest_NQR_line_MHz": 0.363}}}, "structure": {"cell": {"a": 5.579, "b": 5.558, "c": 11.537, "beta": 100.86}, "sites": [["Tl", "4i", 0.1902, 0, 0.3963], ["Ca", "2a", 0, 0, 0], ["Ta", "4i", 0.4244, 0, 0.8192], ["O", "2b", 0, 0.5, 0], ["O", "4i", 0.3732, 0, 0.6538], ["O", "8j", 0.188, 0.2512, 0.8397]], "relaxed_in": "r²SCAN+rVV10", "starting_structure": "a calculated one from the Alexandria database"}, "ground_state": {"method": "r²SCAN+rVV10", "program": "dft", "energy_above_hull_meV_per_atom": 20, "magnetic_order": "none"}, "notes_on_the_results": {"notes": ["By Löwdin's projections, O1's p orbital along the axis of Vzz holds 1.65 electrons, and the two across it 1.70 each on average; O2's p orbital along the axis of Vzz holds 1.67 electrons, and the two across it 1.61 each on average; O3's p orbital along the axis of Vzz holds 1.71 electrons, and the two across it 1.65 each on average. These counts move charge from anions to cations, so they compare only between sites with like neighbours, and to about 0.03 electron. In our tests an imbalance of under 0.2 electron followed the gradient poorly.", "Where the asymmetry is near 1, Vzz's sign and axis say little.", "The remaining notes are on the crystal's structure and ground state.", "The crystal's strongest bonds, judged by their lengths, formed layers before its relaxation, and now form a three-dimensional network."]}, "run_times": {"this_property": ["r²SCAN+rVV10 single point with electric field gradients (12 atoms, 256 k-points): 12 s on 16 vCPUs (Intel Xeon).", "r²SCAN+rVV10 single point (12 atoms, 256 k-points): 5 s on 16 vCPUs (AMD EPYC).", "Together these used 4.5 vCPU-minutes."]}}